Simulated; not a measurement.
{"formula": "Ba3V2O8", "space_group": "R-3m", "property": "the electronic and static permittivities, Born charges and optical vibrations at Γ", "method": {"name": "the dielectric response, starting from the crystal as relaxed in PBEsol", "program": "our DFT code", "run_in": "PBEsol", "as_run": ["Our DFT code calculated the response to a field and the vibrations at Γ by perturbation theory in PBEsol, for the relaxed crystal."], "by_quantity": ["birefringence: PBEsol, of the electrons alone, at long wavelengths; in size", "refractive index: PBEsol, of the electrons alone, at long wavelengths"], "in_general": "Perturbation theory gives the electronic permittivity and, except in most magnets, the Born charges. Where it can't take the ground state's functional, another stands in. Harmonic vibrations give the ions' part. Against measurements, r²SCAN's electronic permittivity was typically 5% off (HSE06's 2%), at worst 31% high or 66% low, and the top frequency 3%. Across 120 crystals, r²SCAN's static permittivity was typically 4% off below 20, and 21% above. Our DFT code gives the electrons' response and force constants. A repeat uses VASP. Our own scripts take slopes where runs give only forces or Berry phases, impose symmetry and sum rules, find the modes, and apply Gonze and Lee's formulas."}, "notes": ["Our DFT code calculated the response to a field and the vibrations at Γ by perturbation theory in PBEsol, for the relaxed crystal."], "caution": "Some of these results are doubtful; see the notes after them.", "values": {"electronic_permittivity": 4.03, "static_permittivity": null, "refractive_index": 2.008, "birefringence": 0.013, "lowest_optical_vibration_at_Γ_in_cm⁻¹": 29, "highest_vibration_at_Γ_without_the_longitudinal_shift_in_cm⁻¹": 860, "highest_vibration_at_Γ_with_the_longitudinal_shift_in_cm⁻¹": 922}, "structure": {"cell": {"a": 5.735, "c": 21.163}, "sites": [["Ba", "3a", 0, 0, 0], ["Ba", "6c", 0, 0, 0.205], ["V", "6c", 0, 0, 0.4071], ["O", "6c", 0, 0, 0.3269], ["O", "18h", 0.1625, 0.8375, 0.5655]], "relaxed_in": "PBEsol", "starting_structure": "a measured one from the Crystallography Open Database"}, "notes_on_the_results": {"notes": ["Electronic permittivity ε∞, with the ions held: 4.02 in the plane of a and b and 4.07 along c, with a mean of 4.03. Well below the gap and above the vibrations, the mean gives a refractive index of 2.008, and the birefringence is 0.013, with the higher index for a field along c.", "Born charges in e, as means over directions: Ba1 +2.79, Ba2 +3.10 (principal values +2.85, +2.85 and +3.58), V +3.31, O1 −1.82 (principal values −3.54, −0.96 and −0.96), O2 −1.99 (principal values −3.33, −1.34 and −1.31).", "The static permittivity is too unsure to count as a result. It rests on a polar vibration so soft, at 29 cm⁻¹, that a small error in the forces would change it by more than a fifth. As calculated, the static permittivity would be 37.2 in the plane of a and b and 11.1 along c, with a mean of 28.5. The polar vibrations' mean frequency, weighted by what each adds and taken over inverse squares, is only roughly 37 cm⁻¹.", "Optical vibrations at Γ, without the longitudinal shift, run from 29 to 860 cm⁻¹, and number 36. The lowest one's kinetic energy is 64% Ba and 34% O, and the highest one's 93% O. With the field that a long polar wave brings, the highest frequency in any direction is 922 cm⁻¹, and that vibration's kinetic energy is 73% O and 27% V."], "on_the_method": {"caveats": ["The static permittivity is too unsure to count as a result. It rests on a polar vibration so soft, at 29 cm⁻¹, that a small error in the forces would change it by more than a fifth."]}}, "run_times": {"this_calculation": ["Our DFT code, PBEsol DFPT Γ-point phonons, permittivity and Born charges with their ground state (13 atoms, 4×4×4 k-mesh, further k-points of its own for the field's response): 10 s on 16 vCPUs (AMD EPYC)."]}}